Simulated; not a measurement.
{"formula": "Cu4Al", "space_group": "P2_1/m", "property": "electric field gradients and quadrupole couplings", "method": {"name": "r²SCAN", "program": "dft", "known_error": "In our tests on 74 crystals, 83 quadrupole couplings of various elements lay typically 10% from the measured ones, and within 25% four times in five, though small ones can be far off."}, "notes": ["The gradients are for atoms at rest. Vzz is the tensor's principal value of largest size. A coupling is the size of eQVzz/h, for the isotope's tabulated quadrupole moment Q (Stone, IAEA, INDC(NDS)-0833, 2021). A site's number counts its element's sites in the structure's order."], "caution": "Some of these results are doubtful; see the notes after them.", "structure": {"cell": {"a": 4.434, "b": 4.19, "c": 6.798, "beta": 109.36}, "sites": [["Cu", "2e", 0.0351, 0.25, 0.4019], ["Cu", "2e", 0.2291, 0.25, 0.7989], ["Cu", "2e", 0.6336, 0.25, 0.6018], ["Cu", "2e", 0.8344, 0.25, 1.0007], ["Al", "2e", 0.4353, 0.25, 0.2025]], "relaxed_in": "r²SCAN", "starting_structure": "a guess, made by putting other elements into another crystal's structure, and relaxing or resizing it with learned potentials"}, "values": {"sites": {"Cu1": {"Vzz_1e21_V_per_m2": 1.26, "asymmetry": 0.46, "Vzz_axis": "along a", "isotope": "63Cu", "quadrupole_coupling_size_MHz": 6.7, "highest_NQR_line_MHz": 3.47}, "Cu2": {"Vzz_1e21_V_per_m2": -0.83, "asymmetry": 0.45, "Vzz_axis": "at 46° to its shortest bond (to Cu)", "isotope": "63Cu", "quadrupole_coupling_size_MHz": 4.43, "highest_NQR_line_MHz": 2.29}, "Cu3": {"Vzz_1e21_V_per_m2": -1.23, "asymmetry": 0.03, "Vzz_axis": "at 14° to its shortest bond (to Cu)", "isotope": "63Cu", "quadrupole_coupling_size_MHz": 6.56, "highest_NQR_line_MHz": 3.28}, "Cu4": {"Vzz_1e21_V_per_m2": -0.94, "asymmetry": 0.95, "Vzz_axis": "along c", "isotope": "63Cu", "quadrupole_coupling_size_MHz": 5.02, "highest_NQR_line_MHz": 2.86}, "Al": {"Vzz_1e21_V_per_m2": 0.13, "asymmetry": 0.98, "isotope": "27Al", "quadrupole_coupling_size_MHz": 0.459, "highest_NQR_line_MHz": 0.122}}}, "ground_state": {"method": "r²SCAN", "program": "dft", "energy_above_hull_meV_per_atom": 1, "magnetic_order": "none"}, "notes_on_the_results": {"notes": ["At Cu2, a coarser mesh of k-points changes the gradient by 7%.", "At Cu3, a coarser mesh of k-points changes the gradient by 6%.", "At Cu4, a coarser mesh of k-points changes the gradient by 8%.", "By Löwdin's projections, Cu1's d orbitals hold 9.77 electrons, and dxy + dx²−y² − (dxz + dyz)/2 − dz² is +0.02, with z along the axis of Vzz; Cu3's d orbitals hold 9.76 electrons, and dxy + dx²−y² − (dxz + dyz)/2 − dz² is −0.02, with z along the axis of Vzz; Cu4's d orbitals hold 9.75 electrons, and dxy + dx²−y² − (dxz + dyz)/2 − dz² is −0.01, with z along the axis of Vzz. These counts move charge from anions to cations, so they compare only between sites with like neighbours, and to about 0.03 electron. A positive imbalance makes Vzz more positive, but uneven p orbitals, which aren't counted, often outweigh it.", "At Al, a coarser mesh of k-points may change the gradient by up to a quarter, or by 0.04 × 10²¹ V/m² where it is small.", "Where the asymmetry is near 1, Vzz's sign and axis say little."]}, "run_times": {"this_property": ["r²SCAN single point with electric field gradients, 2 runs (10 atoms): 25 s (1,500 k-points) and 52 s (3,276 k-points) on 16 vCPUs (AMD EPYC).", "r²SCAN single point (10 atoms, 756 k-points): 20 s on 16 vCPUs (AMD EPYC).", "Together these used 26 vCPU-minutes."]}}